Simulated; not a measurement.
{"formula": "K3CoBr6", "space_group": "P2_1/c", "property": "relaxed structure and formation energy", "method": {"name": "r²SCAN+U+rVV10 (U = 2.3 eV on Co)", "program": "dft", "known_error": "On oxides and halides with a U in our tests, it missed measured formation enthalpies by 0.03 eV per atom and volumes by 2% on average. Its competing phases and elements may have used any of our builds. Put on one zero, their energies agreed within 0.13 meV per atom in nine of ten, but about one magnetic run in fifty ended in another state."}, "notes": ["A learned potential took the relaxation's first steps, and DFT finished it. No distortion of lower symmetry was looked for, except any that an order of spins or orbitals brings, so the crystal may be unstable against one.", "The hull is built from a list of measured and predicted phases of these elements, in the same method. Most of those were relaxed by a learned potential and then loosely by DFT, which in a few left the potential's cell as it was.", "The energies of the metals with a U, and of O₂, F₂ and Cl₂, each have a shift that is fitted to measured formation enthalpies.", "A label such as K1 counts that element's sites, in the structure's order.", "The formation energy is relative to bcc K, Co's fitted energy and solid Br₂.", "Our list of phases has no other structure of this formula, so none was compared.", "Its gap is called direct or indirect in the zone of the magnetic cell, which is twice as large as the crystal's primitive cell and folds its bands.", "In our tests on five chlorides and bromides, the gap in r²SCAN with a U was up to 1.5 eV too narrow.", "r²SCAN+U+rVV10 can choose the wrong magnetic order, or give one to a crystal that really has none."], "caution": "Some of these results are doubtful; see the notes after them.", "values": {"formation_energy_eV_per_atom": -1.3, "energy_above_hull_meV_per_atom": 106, "band_gap_eV": 0.92, "gap_is_direct": true, "least_direct_gap_eV": 0.92, "density_g_per_cm3": 3.44, "volume_Å3_per_atom": 31.63, "magnetic_order": "antiferromagnetic", "kind_of_order_is_decided_in_this_method": false, "net_moment_μB_per_formula_unit": 0.0, "dimensions_of_bonding": 3, "is_polar": false, "nearest_neighbours_Å": {"Co–Br": 2.53, "K–Br": 3.14}, "neighbours": {"K1": "6 Br (2 at 3.14, 2 at 3.16 and 2 at 3.20 Å) [KBr₆ octahedron, angles 86 to 94°]", "K2": "8 Br at 3.24 to 3.88 Å [1 more Br at 4.33 Å]", "Co": "6 Br (4 at 2.53 and 2 at 2.58 Å) [CoBr₆ octahedron]", "Br1": "1 Co at 2.53 Å and 3 K (1 at 3.14, 1 at 3.24 and 1 at 3.27 Å)", "Br2": "1 Co at 2.53 Å and 4 K (3 at 3.20 to 3.41 and 1 at 3.88 Å)", "Br3": "1 Co at 2.58 Å and 4 K at 3.16 to 3.65 Å"}, "lowest_mixture_of_other_formulas": [{"formula": "K2CoBr4", "space_group": "P2_1/m", "share_of_atoms": 0.7, "formation_energy_eV_per_atom": -1.43, "structure_is_by_analogy": true}, {"formula": "KBr3", "space_group": "Pnma", "share_of_atoms": 0.2, "formation_energy_eV_per_atom": -1.036, "structure_is_by_analogy": true}, {"formula": "KBr", "space_group": "Fm-3m", "share_of_atoms": 0.1, "formation_energy_eV_per_atom": -1.979, "structure_is_from": "the Materials Project"}], "energy_above_that_mixture_meV_per_atom": 106}, "structure": {"cell": {"a": 7.284, "b": 8.049, "c": 12.928, "beta": 123.42}, "sites": [["K", "2a", 0, 0, 0], ["K", "4e", 0.2963, 0.0928, 0.7592], ["Co", "2d", 0.5, 0, 0.5], ["Br", "4e", 0.1669, 0.03, 0.2808], ["Br", "4e", 0.2618, 0.6586, 0.0531], ["Br", "4e", 0.405, 0.2219, 0.0587]], "relaxed_in": "r²SCAN+U+rVV10 (U = 2.3 eV on Co)", "before_relaxation": {"source": "a guess, made by putting other elements into a known structure and scaling its cell", "space_group": "P2_1/c", "cell": {"a": 7.55, "b": 7.913, "c": 13.118, "beta": 124.07}, "sites": [["K", "2a", 0, 0, 0], ["K", "4e", 0.2808, 0.0785, 0.7547], ["Co", "2d", 0.5, 0, 0.5], ["Br", "4e", 0.1761, 0.0295, 0.2851], ["Br", "4e", 0.2859, 0.6683, 0.0557], ["Br", "4e", 0.4001, 0.2322, 0.0588]]}}, "notes_on_the_results": {"notes": ["The magnetic order is undecided, since the lowest states are too close to rank with confidence. The spins lie 7.3 Å or more apart and hardly couple, so they would be paramagnetic at all but the lowest temperatures.", "Occupations of the d shells' natural orbitals, out of 1 for each spin, with U = 2.3 eV on Co: Co, majority 1.00 × 5 and minority 1.00, 0.55, 0.45, 0.07 × 2.", "The electrons with a U may settle in several states, and this is the lowest that a search found in this cell."]}, "run_times": {"relaxation_and_ground_state": ["The learned potential PET-OMat, first guess at the structure, which DFT may not use (20 atoms): 14 s on 4 vCPUs (AMD EPYC).", "r²SCAN+U+rVV10 single point, 23 runs: from 7 s (20 atoms, 36 k-points, spin-polarised, light settings) to 79 s (40 atoms, 36 k-points, spin-polarised) on 16 vCPUs, summing to 11 min.", "r²SCAN+U+rVV10 single point (20 atoms, 12 k-points, light settings): 24 s on 4 vCPUs (Intel Xeon).", "r²SCAN+U+rVV10 search for the lowest filling of the orbitals, 3 runs (spin-polarised, light settings): from 3.1 min (40 atoms, 2 k-points) to 39 min (20 atoms, 4 k-points) on 4 vCPUs (Intel Xeon), summing to 74 min.", "r²SCAN+U+rVV10 relaxation, 4 runs: from 19 s (20 atoms, 72 k-points, 4 steps) to 4.8 min (40 atoms, 18 k-points, spin-polarised, 7 steps) on 16 vCPUs (Intel Xeon), summing to 7.1 min.", "r²SCAN+U+rVV10 single point with band energies, 2 runs (40 atoms, 36 k-points, spin-polarised): 2.7 min (bands at 54 k-points) and 4.0 min (bands at 35 k-points) on 16 vCPUs (Intel Xeon).", "Together these used 12 vCPU-hours."]}}